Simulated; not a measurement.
{"formula": "RbBH4", "space_group": "F-43m", "property": "spin–orbit splittings at the band edges", "method": {"name": "r²SCAN with spin–orbit coupling", "program": "dft", "known_error": "In our tests on 11 semiconductors with no atom heavier than tellurium, r²SCAN's split-off energies were typically 5% under the measured ones (in Carrier and Wei, arXiv:cond-mat/0403409), while its gaps are usually too narrow, and its spin splittings have had only one test against measurement (Sakano et al., arXiv:1205.3005)."}, "notes": ["The bands, and so the gap, were made self-consistent with spin–orbit coupling, with no atom moved.", "The remaining notes are on the crystal's structure and ground state.", "The gap in r²SCAN is typically 20 to 30% too narrow, by our tests."], "structure": {"cell": {"a": 6.932}, "sites": [["Rb", "4a", 0, 0, 0], ["B", "4b", 0.5, 0.5, 0.5], ["H", "16e", 0.398, 0.398, 0.398]], "relaxed_in": "r²SCAN", "starting_structure": "a calculated one from the Materials Project"}, "values": {"r²SCAN_gap_without_the_coupling_eV": 6.49, "r²SCAN_gap_with_the_coupling_eV": 6.49, "valence_top_at": "Γ", "conduction_bottom_at": "X", "valence_split_off_energy_eV": 0.01, "valence_spin_splitting_meV": 0, "conduction_spin_splitting_meV": 0, "conduction_spin_splitting_coefficient_α_eV_Å": "under 0.05"}, "ground_state": {"method": "r²SCAN", "program": "dft", "energy_above_hull_meV_per_atom": 0, "magnetic_order": "none"}, "notes_on_the_results": {"notes": ["Without the coupling, the valence edge at Γ is a threefold level. With it, the edge there is fourfold, counting spins, and a twofold level lies 10 meV lower, which is the split-off energy.", "Without the coupling, the conduction edge isn't a threefold level that lies clear of the other bands, so it gets no split-off energy.", "Spins at the valence edge: the band's two branches lie within 1 meV of each other. At Γ the level is fourfold, or nearly, so no one linear coefficient describes it.", "Spins at the conduction edge: the band's two branches lie within 1 meV of each other. Near X they have no splitting that is linear in k, or one with a coefficient under 0.05 eV Å. The fit gives about 0.016, which is too small to be resolved here."]}, "run_times": {"this_property": ["r²SCAN+SOC single point with band energies (6 atoms, 5×5×5 k-mesh, with a search for the band edges over many further k-points): 4 s on 16 vCPUs (AMD EPYC)."]}}